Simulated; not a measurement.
{"formula": "Sr2CoN", "space_group": "P4/mmm", "property": "Bader charges", "method": {"name": "r²SCAN+rVV10, with Bader's analysis of the density", "program": "our DFT code", "known_error": "In our tests on over 100 crystals, our DFT code's and VASP's mean charges of an element differed by 0.01 e in the median, and by about 0.3 e at most, in perchlorates, where our DFT code's match a calculation with all the electrons."}, "notes": ["A Bader charge is not an oxidation state: in a salt it's usually smaller, and in an alloy it also counts how the atoms share the space.", "Our own script averages the atoms' charges, and gives any maximum of the density on a bond between two like atoms of a non-metal or metalloid to those atoms.", "Electrons between the atoms, as in an electride, count as an atom's unless the density has a maximum there.", "The remaining notes are on the crystal's structure and ground state.", "Without a U, r²SCAN+rVV10 may turn an insulating nitride with moments into a metal: in our tests HSE06 opened a gap of over 0.3 eV in 12 of 40 such metals.", "r²SCAN+rVV10 can give a metal moments that are too large, or that the real one lacks, and can choose the wrong order.", "r²SCAN puts the magnetic metals Cr, Fe and Co too low in energy beside many of their compounds, so this crystal's energy above the hull may be too high."], "values": {"mean_charges_e": {"Sr": 1.11, "Co": -0.63, "N": -1.58}, "mean_basin_volumes_Å3": {"Sr": 26.2, "Co": 33.3, "N": 14.4}}, "structure": {"cell": {"a": 5.308, "c": 3.552}, "sites": [["Sr", "2e", 0, 0.5, 0.5], ["Co", "1a", 0, 0, 0], ["N", "1b", 0, 0, 0.5]], "relaxed_in": "r²SCAN+rVV10", "starting_structure": "a calculated one from the Alexandria database"}, "ground_state": {"method": "r²SCAN+rVV10", "program": "our DFT code", "energy_above_hull_meV_per_atom": 103, "magnetic_order": "antiferromagnetic"}, "run_times": {"this_property": ["Our DFT code, r²SCAN+rVV10 single point with Bader charges (8 atoms, 1,440 k-points, spin-polarised): 49 s on 16 vCPUs (AMD EPYC)."]}}